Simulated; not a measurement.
{"formula": "Ti3AgN", "space_group": "Pm-3m", "property": "plasma frequency and Fermi velocity", "method": {"name": "r²SCAN", "program": "The DFT code and BoltzTraP2 26.3.1", "known_error": "In our tests on 28 metals, its plasma frequencies missed the measured ones by 13% in the median and were mostly too high, most of all in the magnets Fe and FeSn, at 1.7 and 2.6 times the measured."}, "notes": ["BoltzTraP2 interpolated the bands from 146 irreducible k-points. The sums over the Fermi surface are at 300 K, without spin–orbit coupling, averaged over magnetic domains. The plasma frequency is Drude's, unscreened. All electrons are taken to have one mean free path λ, which isn't calculated. Correlations that make electrons heavier are left out.", "These are the figures of the magnetic order that is given, and can change much with that order."], "caution": "The crystal's structure or ground state is in some doubt; see the notes after the results.", "values": {"plasma_frequency_eV": 2.49, "rms_fermi_velocity_1e5_m_per_s": 2.69, "resistivity_times_mean_free_path_1e-16_ohm_m2": 22.4}, "structure": {"cell": {"a": 4.134}, "sites": [["Ti", "3c", 0, 0.5, 0.5], ["Ag", "1a", 0, 0, 0], ["N", "1b", 0.5, 0.5, 0.5]], "relaxed_in": "r²SCAN", "starting_structure": "a calculated one, made by putting other elements into a structure from the Materials Project or the Crystallography Open Database and relaxing it with the learned potential PET-OMat"}, "ground_state": {"method": "r²SCAN", "program": "dft", "energy_above_hull_meV_per_atom": 30, "magnetic_order": "antiferromagnetic"}, "notes_on_the_results": {"notes": ["On their own k-mesh, these sums have 0.46 states per eV and atom at the Fermi level.", "The remaining notes are on the crystal's structure and ground state.", "Only some starts reach its moments, and DFT often gives such a metal moments that the real one lacks, so this one's may not be real."]}, "run_times": {"this_property": ["r²SCAN single point with band energies, 3 runs (10 atoms, 9×9×9 k-mesh, spin-polarised): from 10 s (bands at 65 k-points) to 30 s (bands at 320 k-points) on 16 vCPUs (AMD EPYC), summing to 55 s.", "BoltzTraP2, band interpolation and Boltzmann transport, 2 runs (10 atoms): 5 s (16 bands, 65 irreducible k-points) and 6 s (18 bands, 146 irreducible k-points) on 4 vCPUs (Intel Xeon).", "Together these used 15 vCPU-minutes."]}}